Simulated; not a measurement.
{"title": "H₂O breaking the Si–O back bond of (*O)₃Si(OH), with a neighbouring group of the surface as the proton's relay, on α-cristobalite SiO₂(101) with 4.9 single silanols per nm²", "sort": "cleavage of a back bond", "process": "chemical etching, by neutral molecules or atoms in a vacuum, with no ions, light or solvent", "equation": "(*O)₃Si(OH) + H₂O(g) → (*O)₂Si(OH)₂ + *OH", "notation": "A star marks an atom that is bound to the rest of the solid, a dot a dangling bond, and (g) one molecule or atom in the gas.", "surface": "α-cristobalite SiO₂(101) with 4.9 single silanols per nm².", "molecules": ["H₂O, water"], "series": [{"series": "A molecule breaks one of a surface atom's bonds (the proton's relay: a group of the surface; the surface: α-cristobalite SiO₂(101) with 4.9 single silanols per nm²; the site: 1; the bond: to *O (a back bond); the atom's end groups: (OH); the atom's bonds to the solid: 3)", "what_changes": "the etchant", "here": "H₂O"}, {"series": "A molecule breaks one of a surface atom's bonds (the etchant: H₂O; the surface: α-cristobalite SiO₂(101) with 4.9 single silanols per nm²; the site: 1; the bond: to *O (a back bond); the atom's end groups: (OH); the atom's bonds to the solid: 3)", "what_changes": "the proton's relay", "here": "a group of the surface"}, {"series": "A molecule breaks one of a surface atom's bonds (the etchant: H₂O; the proton's relay: a group of the surface; the atom's end groups: (OH); the atom's bonds to the solid: 3; the kind of bond: one to the solid)", "what_changes": "the surface and its site, and where an atom has unlike bonds the one that breaks", "here": "α-cristobalite SiO₂(101) with 4.9 single silanols per nm²; site 1; (*O)₃Si(OH); bond to *O (a back bond)"}, {"series": "A molecule breaks one of a surface atom's bonds (the etchant: H₂O; the proton's relay: a group of the surface; the surface: α-cristobalite SiO₂(101) with 4.9 single silanols per nm²; the site: 1; the atom's end groups at first: (OH); the kind of bond: one to the solid; the earlier steps' gas: H₂O)", "what_changes": "the number of earlier steps on that atom", "here": "0, (*O)₃Si(OH), bond to *O (a back bond)"}], "method": {"slab": "The slab was cut from the bulk crystal, with two sheets of tetrahedra. Its lowest layers are held at the bulk's places, and their cut bonds are capped with H. Its top was annealed with the learned potential PET-MAD-S 1.6, and r²SCAN+rVV10 then chose among several forms. For this record DFT relaxed all but the 40 held atoms of the slab's 112 (Si₃₂H₁₆O₆₄), in a periodic cell of 12.86 by 12.86 Å at 99° (1.63 nm²) that is 22.5 Å high. The cell's sides and the held atoms' places were set beforehand, with our DFT code, another plane-wave PAW code.", "dft": "Plane-wave PAW DFT in VASP 6.6.1, with a cutoff of 500 eV, the Γ point alone, Gaussian smearing of 0.01 eV and a dipole correction. Each gas is one molecule in a box, at the same cutoff. The PAW datasets are VASP's H_GW, O_GW_new and Si, whose projectors are applied in real space on slabs. Structures were converged on r²SCAN+rVV10's own forces, to 0.03 eV/Å unless a doubt says otherwise, by our optimiser, in which a learned potential only chooses the next point. Each energy is then a single point from a fresh start, with its total moment held at a whole number. Where a closed shell on a slab had orbitals that polarise easily, or a narrow gap, a start with opposed moments was tried too, and a triplet if that won, if the gap was narrow or, in r²SCAN+rVV10, if one atom had filled and empty levels close together. A molecule with a small gap was tried at other total moments. Other methods began from r²SCAN+rVV10's moments, and on a slab kept an open shell's total. The lowest state is given, and that search can miss a lower one. The values in HSE06-D3(BJ), rev-vdW-DF2 and RPBE are such single points on r²SCAN+rVV10's structures, and not those methods' own minima or saddles. RPBE has no dispersion term, so can put a state that dispersion binds, as it does a large adsorbed molecule, far too high. The values on a finer k-mesh are single points on the same structures. Short launches in RPBE start each run, seed its spins, and print the charges of r²SCAN+rVV10's orbitals, which they then hold still. Their energies and forces, of which VASP can warn, aren't used. HSE06's exact exchange is on VASP's coarser grid (PRECFOCK = Fast), which by an estimate puts about 1% of such cases off by 0.02 to 0.05 eV, or over 10% of a small value.", "search": "Paths were searched with the potential PET-MAD (PET-MAD-S 1.6, learned from r²SCAN without spin), with D3(BJ) added. From 3 choices of reacting atoms it relaxed 179 poses with the bonds half made, tried to climb from 26 of them to saddles, and drove the bonds from 16 other starts, and found 38 paths, repeats included. 5 of the lowest paths were then tried in DFT. The record gives one that runs downhill from the gas if there is one, and otherwise the lowest, preferring those without side reactions. Each saddle has a negative curvature in DFT, and was followed down on both sides. A lower path, or another reaction altogether, may exist. Any barrier between the gas and the path's start wasn't searched for in DFT. Beside those counts, a second search from 40 new starts, with another learned potential, offered DFT two further paths. The path that is given came from it. The lowest product was also sought by a second search, from new starts. Products were only sought at the bonds that have a relay nearby.", "clusters": "A value “on a cluster” is the slab's in HSE06-D3(BJ), plus the named method's less HSE06-D3(BJ)'s on H10O7Si3, which is cut from each structure around the reacting atoms, with H on its 6 cut bonds. A gas is its own cluster. Those runs are PySCF's, all-electron and scalar-relativistic (X2C), with density fitting and no counterpoise correction. The functionals are in x2c-TZVPPall with added diffuse functions, and the VV10 and rVV10 terms are evaluated on densities that were converged without them. CCSD(T) is on restricted Hartree–Fock orbitals in x2c-TZVPPall, with a frozen core, and without the empty natural orbitals that MP2 and HSE06 hardly fill. MP2 adds those orbitals and the step to x2c-QZVPPall with diffuse functions, without extrapolating. Whatever the cluster leaves out, such as most of a molecule's binding by dispersion, stays the hybrid's. As a test of the cut, the change from r²SCAN+rVV10 to HSE06-D3(BJ) in the barrier differs by 0.01 eV between cluster and slab, or 0% of that value. In six steps of deposition, ωB97M-V's values on a cluster lay a mean 0.07 eV (6%) from its values on the whole slab in our DFT code, mostly binding more, and 0.19 eV (25%) for one adsorption.", "zero_point_terms": "They are harmonic, from the vibrations of 13 atoms at and around the reacting bonds, with all the others held. DFT's are from central differences of 0.03 Å, which soften the turning of an X–H, so that a free H₂'s or HF's reads up to about 200i cm⁻¹. "}, "known_errors": ["Where 17 saddles from the same search were set against experiments, mostly for small molecules on silicon and metals, r²SCAN+rVV10's energy from the gas was off by 0.38 eV on average (70% of their mean size), and too low in 16. Against seven measured activation energies of eliminations from silanes, halodisilanes and germanes in the gas, r²SCAN+rVV10 with zero-point terms was off by 0.18 eV on average (8%), and missed our mark on the changes between like reactions (0.28 eV off, or about 100% of their mean size). On those molecules ωB97M-V (7%) and CCSD(T) (5%) met our marks. The highest step of one atom's removal didn't predict the measured activation energies of eight whole etches of Si and SiO₂, and missed our mark. Three of those, all by halogens or their atoms, had a stage for which no path to a stable product was found, and the other five were off by 0.8 eV on average (about 80%). These checks, and any counts of repeated searches, are from calculations in our DFT code, another code. The quickest 26 of 28 steps that were searched afresh in both codes had the same sort of outcome, though in one a search found only a part of the path. Their r²SCAN+rVV10 barriers and other energies differed by a mean 0.018 eV (under 2%), and by at most 0.05 eV but for two reaction energies (0.13 and 0.28 eV), whose searches probably found different products. The other 2 weren't compared.", "In a random 44 steps with a whole barrier, a harder search from another seed moved that by a mean 0.04 eV (3%), and lowered no highest saddle by over 0.05 eV, but in two it found only a barrier 0.3 or 0.5 eV (5 or 48%) higher. Of eight with a partial or stray path, it lowered one by 1.05 eV (75% of those barriers' mean). Of 11 with no barrier, it gave a saddle in one. ", "Energies are electronic ones, extrapolated to no smearing, with no zero-point, thermal or entropy terms and no spin–orbit coupling. They hold for this slab and coverage, and the slab's size wasn't varied for this case."], "doubts": ["Some of these results are doubtful; see the notes after them."], "reacting_bonds": {"mechanism_searched": "The reacting Si atom gains OH, and the O atom from which it parts gains H. The proton goes by way of a neighbouring group of the surface, which takes it and gives up one of its own.", "site_and_mechanism": "by a relay", "bonds_to_form": ["Si81–O113", "O98–H114", "O78–H102"], "bonds_to_break": ["O113–H114", "O98–H102", "Si81–O78"]}, "outcome": "One saddle was found on the path.", "values": [{"quantity": "barrier", "definition": "The energy of the saddle less that of the adsorbed complex. The path itself starts 0.91 eV above the latter, and no barrier between those two was calculated.", "eV": {"r²SCAN+rVV10": 2.36, "CCSD(T) on a cluster": 2.61, "HSE06-D3(BJ)": 2.48, "rev-vdW-DF2": 2.29, "RPBE": 2.7, "ωB97M-V on a cluster": 2.54, "r²SCAN+rVV10 on a finer k-mesh": 2.36}, "agreement": "The slab's 3 methods with dispersion span 0.19 eV, or 8% of r²SCAN+rVV10's value.", "zero_point_term_to_add_eV": {"r²SCAN+rVV10": -0.1}}, {"quantity": "saddle's energy from the gas", "definition": "The energy of the saddle less that of the reactants apart. It's negative where the saddle lies below the gas's level.", "eV": {"r²SCAN+rVV10": 1.61, "CCSD(T) on a cluster": 1.93, "HSE06-D3(BJ)": 1.76, "rev-vdW-DF2": 1.6, "RPBE": 2.3, "ωB97M-V on a cluster": 1.84, "r²SCAN+rVV10 on a finer k-mesh": 1.61}, "agreement": "The slab's 3 methods with dispersion agree on the sign, and span 0.16 eV, or 10% of r²SCAN+rVV10's value. RPBE, without dispersion, has the same sign as r²SCAN+rVV10.", "zero_point_term_to_add_eV": {"r²SCAN+rVV10": 0.01}}, {"quantity": "reverse barrier", "definition": "The energy of the saddle less that of the path's end.", "eV": {"r²SCAN+rVV10": 1.11, "CCSD(T) on a cluster": 1.29, "HSE06-D3(BJ)": 1.15, "rev-vdW-DF2": 1.0, "RPBE": 1.32, "ωB97M-V on a cluster": 1.24, "r²SCAN+rVV10 on a finer k-mesh": 1.11}, "agreement": "The slab's 3 methods with dispersion span 0.15 eV, or 14% of r²SCAN+rVV10's value.", "zero_point_term_to_add_eV": {"r²SCAN+rVV10": -0.1}}, {"quantity": "adsorption energy", "definition": "The energy of the adsorbed complex less that of the reactants apart. It's negative where the gas binds, before it reacts. Only places near the reacting sites were searched.", "eV": {"r²SCAN+rVV10": -0.75, "CCSD(T) on a cluster": -0.68, "HSE06-D3(BJ)": -0.72, "rev-vdW-DF2": -0.69, "RPBE": -0.4, "ωB97M-V on a cluster": -0.7, "r²SCAN+rVV10 on a finer k-mesh": -0.75}, "agreement": "The slab's 3 methods with dispersion agree on the sign, and span 0.06 eV, or 8% of r²SCAN+rVV10's value. RPBE, without dispersion, has the same sign as r²SCAN+rVV10.", "zero_point_term_to_add_eV": {"r²SCAN+rVV10": 0.11}}, {"quantity": "reaction energy", "definition": "The energy of the path's end less that of the reactants apart. It's negative where the step releases energy. The product is the minimum in which this path ends, and may not be the lowest.", "eV": {"r²SCAN+rVV10": 0.5, "CCSD(T) on a cluster": 0.64, "HSE06-D3(BJ)": 0.61, "rev-vdW-DF2": 0.59, "RPBE": 0.99, "ωB97M-V on a cluster": 0.6, "r²SCAN+rVV10 on a finer k-mesh": 0.5}, "agreement": "The slab's 3 methods with dispersion agree on the sign, and span 0.11 eV, or 22% of r²SCAN+rVV10's value. RPBE, without dispersion, has the same sign as r²SCAN+rVV10.", "zero_point_term_to_add_eV": {"r²SCAN+rVV10": 0.11}}, {"quantity": "reaction energy to the lowest product found", "definition": "The same equation's energy, to the lowest product of a separate search over sites and conformers, which a learned potential proposed and DFT relaxed. No path to that product was calculated. This case's series take this value. Its route or site: by a relay. In it O57 is bonded to H101 and Si53; Si81 is bonded to O105, O78, O85 and O113; O97 is bonded to H114 and Si73; H101 is bonded to O57; O113 is bonded to H115 and Si81; H114 is bonded to O97.", "eV": {"r²SCAN+rVV10": -0.16, "HSE06-D3(BJ)": -0.05, "rev-vdW-DF2": -0.07, "RPBE": 0.32, "r²SCAN+rVV10 on a finer k-mesh": -0.16}, "agreement": "The slab's 3 methods with dispersion agree on the sign, and span 0.11 eV, or 69% of r²SCAN+rVV10's value. RPBE, without dispersion, has the opposite sign to r²SCAN+rVV10."}], "rate_constants": {"about": "log₁₀ of rates in s⁻¹ over one saddle at one site, by harmonic transition-state theory. Each takes its method's energies, and r²SCAN+rVV10's quantum vibrations of the atoms that the zero-point terms cover, with those under 50 cm⁻¹ raised to that. The spread is that of the methods with dispersion. It isn't the whole error, since tunnelling, other paths, anharmonic motion and the other atoms' entropy are left out. None is given where a barrier is too low for the theory, or from a molecule that the method binds by under 3kT. They haven't been checked against measurements, and aren't rates of growth or etching.", "tables": [{"of": "From the gas over the saddle. It's for a free site and an ideal gas at 1 Torr, and holds while adsorbed molecules mostly desorb again. None is given where they would mostly fill the site.", "rates": [{"celsius": 25, "log10_per_second": {"r²SCAN+rVV10": null, "CCSD(T) on a cluster": -30.7, "HSE06-D3(BJ)": null, "rev-vdW-DF2": -25.1, "RPBE": -37.0, "ωB97M-V on a cluster": -29.2}}, {"celsius": 250, "log10_per_second": {"r²SCAN+rVV10": -14.0, "CCSD(T) on a cluster": -17.0, "HSE06-D3(BJ)": -15.4, "rev-vdW-DF2": -13.9, "RPBE": -20.7, "ωB97M-V on a cluster": -16.2}, "spread_in_decades": 3.1}, {"celsius": 600, "log10_per_second": {"r²SCAN+rVV10": -7.9, "CCSD(T) on a cluster": -9.7, "HSE06-D3(BJ)": -8.8, "rev-vdW-DF2": -7.8, "RPBE": -11.9, "ωB97M-V on a cluster": -9.3}, "spread_in_decades": 1.9}]}, {"of": "From the adsorbed complex over the saddle. The molecule can desorb instead, so this doesn't rank gases by how readily they react.", "rates": [{"celsius": 25, "log10_per_second": {"r²SCAN+rVV10": -26.0, "CCSD(T) on a cluster": -30.2, "HSE06-D3(BJ)": -28.0, "rev-vdW-DF2": -24.7, "RPBE": -31.7, "ωB97M-V on a cluster": -28.9}, "spread_in_decades": 5.5}, {"celsius": 250, "log10_per_second": {"r²SCAN+rVV10": -9.8, "CCSD(T) on a cluster": -12.2, "HSE06-D3(BJ)": -10.9, "rev-vdW-DF2": -9.0, "RPBE": -13.1, "ωB97M-V on a cluster": -11.4}, "spread_in_decades": 3.2}, {"celsius": 600, "log10_per_second": {"r²SCAN+rVV10": -1.2, "CCSD(T) on a cluster": -2.6, "HSE06-D3(BJ)": -1.9, "rev-vdW-DF2": -0.8, "RPBE": -3.2, "ωB97M-V on a cluster": -2.2}, "spread_in_decades": 1.8}]}, {"of": "Backwards from the path's end over the saddle.", "rates": [{"celsius": 25, "log10_per_second": {"r²SCAN+rVV10": -4.8, "CCSD(T) on a cluster": -7.7, "HSE06-D3(BJ)": -5.5, "rev-vdW-DF2": -3.0, "RPBE": -8.3, "ωB97M-V on a cluster": -7.0}, "spread_in_decades": 4.7}, {"celsius": 250, "log10_per_second": {"r²SCAN+rVV10": 2.4, "CCSD(T) on a cluster": 0.7, "HSE06-D3(BJ)": 2.0, "rev-vdW-DF2": 3.4, "RPBE": 0.4, "ωB97M-V on a cluster": 1.1}, "spread_in_decades": 2.7}, {"celsius": 600, "log10_per_second": {"r²SCAN+rVV10": 6.1, "CCSD(T) on a cluster": 5.1, "HSE06-D3(BJ)": 5.9, "rev-vdW-DF2": 6.7, "RPBE": 4.9, "ωB97M-V on a cluster": 5.3}, "spread_in_decades": 1.6}]}]}, "states": {"about": "All of these are r²SCAN+rVV10's, unless a key names another method. An atom's number is its place in the cell, and a bonded neighbour is any atom within about 1.3 times the sum of the covalent radii, which at a saddle can be a mere contact. Energies count from the surface before the step, with any arriving gas far away. An imaginary wavenumber is from DFT's curvature along a direction that the optimiser's model gave, so its size is roughly a lower limit. Stiff vibrations are the harmonic ones above 1300 cm⁻¹, of the atoms around the reacting bonds alone. A slab's gap and edges are those of the whole thin slab at its k-points, surface states and underside included, so they aren't the material's own. Where a molecule has no bound empty level, its LUMO is a state of its box. The dipole is the whole cell's, and is positive where its positive end is on top. Bader's charges are from VASP's smooth valence density, in basins that critic2 found, and in tests lay up to 0.23 e from those of our DFT code (about 6% of Si's, and 10% of H's). ", "in_order": [{"state": "the surface before the step", "is": "a minimum", "lengths_Å": {"O78–H102": 2.88, "O98–H102": 0.97, "Si81–O78": 1.62}, "stiff_vibrations_per_cm": [3704, 3772], "bonded_neighbours_Å": {"O78": "Si54 1.62, Si81 1.62", "Si81": "O85 1.62, O78 1.62, O57 1.62, O105 1.63", "O98": "H102 0.97, Si74 1.63", "H102": "O98 0.97"}, "bader_charges_e": {"O78": -1.63, "Si81": 3.24, "O98": -1.48, "H102": 0.68}, "gap_eV": {"r²SCAN+rVV10": 6.71, "HSE06-D3(BJ)": 7.75}, "band_edges_from_the_vacuum_eV": {"r²SCAN+rVV10": {"highest_filled": -8.31, "lowest_empty": -1.6}, "HSE06-D3(BJ)": {"highest_filled": -9.19, "lowest_empty": -1.44}}, "dipole_e_Å": -0.1, "angles_deg": {"Si81–O78–Si54": 137}}, {"state": "the arriving gas", "is": "a molecule of H₂O", "lengths_Å": {"O113–H114": 0.96}, "stiff_vibrations_per_cm": [1629, 3778, 3882], "bonded_neighbours_Å": {"O113": "H114 0.96, H115 0.96", "H114": "O113 0.96"}, "bader_charges_e": {"O113": -1.25, "H114": 0.62}, "homo_lumo_gap_eV": {"r²SCAN+rVV10": 7.19, "HSE06-D3(BJ)": 7.95}}, {"state": "the adsorbed complex", "is": "a minimum off the path, the lowest that was found with the gas whole, which may lie at another site", "energy_eV": -0.75, "lengths_Å": {"O113–H114": 0.98, "O113–H109": 1.79, "H114–O97": 1.8}, "stiff_vibrations_per_cm": [1651, 3414, 3508, 3580, 3832], "bonded_neighbours_Å": {"O97": "H101 0.97, Si73 1.64", "H109": "O105 0.97", "O113": "H115 0.96, H114 0.98", "H114": "O113 0.98"}, "bader_charges_e": {"O97": -1.49, "H109": 0.72, "O113": -1.3, "H114": 0.68, "sum over the atoms from the gas": 0.03}, "gap_eV": {"r²SCAN+rVV10": 6.53, "HSE06-D3(BJ)": 7.56}, "dipole_e_Å": 0.2}, {"state": "the path's start", "is": "a minimum", "energy_eV": 0.16, "lengths_Å": {"Si81–O113": 2.66, "O98–H114": 2.56, "O78–H102": 4.43, "O113–H114": 0.96, "O98–H102": 0.96, "Si81–O78": 1.62}}, {"state": "the saddle", "is": "a saddle", "energy_eV": 1.61, "lengths_Å": {"Si81–O113": 1.8, "O98–H114": 1.31, "O78–H102": 1.09, "O113–H114": 1.12, "O98–H102": 1.41, "Si81–O78": 1.9}, "angles_deg": {"H114–O113–Si81": 126, "O78–Si81–O113": 80, "O113–H114–O98": 157, "H102–O98–H114": 70, "O98–H102–O78": 163, "Si81–O78–H102": 109}, "imaginary_wavenumber_per_cm": 561, "stiff_vibrations_per_cm": [1349, 1533, 1823, 2031, 3716, 3825], "bonded_neighbours_Å": {"O78": "H102 1.09, Si54 1.69, Si81 1.90", "Si81": "O57 1.64, O105 1.66, O85 1.67, O113 1.80, O78 1.90", "O98": "Si74 1.63", "H102": "O78 1.09", "O113": "H115 0.97, H114 1.12, Si81 1.80", "H114": "O113 1.12"}, "bader_charges_e": {"O78": -1.53, "Si81": 3.25, "O98": -1.48, "H102": 0.65, "O113": -1.42, "H114": 0.68, "sum over the atoms from the gas": -0.05}, "gap_eV": {"r²SCAN+rVV10": 6.14, "HSE06-D3(BJ)": 7.26}, "dipole_e_Å": -0.16}, {"state": "the path's end", "is": "a minimum", "energy_eV": 0.5, "lengths_Å": {"Si81–O113": 1.66, "O98–H114": 0.97, "O78–H102": 0.97, "O113–H114": 2.04, "O98–H102": 3.04, "Si81–O78": 2.82}, "stiff_vibrations_per_cm": [3640, 3715, 3790, 3862], "bonded_neighbours_Å": {"O78": "H102 0.97, Si54 1.61", "Si81": "O85 1.61, O57 1.63, O105 1.63, O113 1.66", "O98": "H114 0.97, Si74 1.64", "H102": "O78 0.97", "O113": "H115 0.96, Si81 1.66", "H114": "O98 0.97"}, "bader_charges_e": {"O78": -1.5, "Si81": 3.23, "O98": -1.48, "H102": 0.69, "O113": -1.46, "H114": 0.67, "sum over the atoms from the gas": -0.11}, "gap_eV": {"r²SCAN+rVV10": 6.6, "HSE06-D3(BJ)": 7.6}, "dipole_e_Å": 0.12}]}, "structures": {"about": "Positions in Å of the reacting groups and the atoms that hold them, with the vacuum along +z. The minima and saddles are r²SCAN+rVV10's. The slab is periodic in its plane, so two bonded atoms may be printed a cell apart.", "the path's start": "Si54 4.72 0.30 11.36; O57 7.44 -1.56 11.81; Si74 3.26 -2.16 12.45; O78 5.89 0.42 12.48; Si81 7.24 -0.37 12.90; O85 8.49 0.68 12.82; O98 2.94 -1.43 13.89; H102 2.02 -1.15 13.96; O105 7.33 -0.77 14.49; O113 5.38 -2.09 13.70; H114 5.38 -1.70 14.58; H115 5.81 -2.96 13.80", "the saddle": "Si54 4.56 0.37 11.21; O57 7.30 -1.54 11.71; Si74 3.24 -1.95 12.34; O78 5.52 0.20 12.59; Si81 7.18 -0.61 13.06; O85 7.92 0.84 12.69; O98 3.75 -1.15 13.66; H102 4.73 -0.26 13.18; O105 8.28 -1.06 14.23; O113 6.05 -1.57 14.08; H114 4.94 -1.58 14.01; H115 6.48 -2.33 14.50", "the path's end": "Si54 4.64 0.47 11.22; O57 7.46 -1.77 12.04; Si74 3.42 -2.06 12.32; O78 5.83 0.81 12.25; Si81 7.77 -0.90 13.38; O85 8.52 0.46 12.94; O98 3.53 -1.32 13.78; H102 5.71 0.72 13.21; O105 8.58 -1.70 14.55; O113 6.37 -0.64 14.25; H114 4.44 -1.27 14.10; H115 6.55 -0.83 15.18"}, "notes_on_the_results": {"doubts": ["The path's start lies 0.91 eV above the adsorbed complex. No path up to it was converged, so a higher saddle may lie there.", "Another proposed path, which might be lower, came to nothing in DFT. It reacted in another way first."]}, "run_times": ["search for the lowest product with the learned potential PET-MAD and D3(BJ), 2 runs (115 atoms): 572 to 664 s each on 16 vCPUs (AMD EPYC).", "search for the step's paths with the learned potential PET-MAD and D3(BJ) (115 atoms): 3,891 s on 16 vCPUs (AMD EPYC).", "starts for a second search with the learned potential PET-MAD and D3(BJ) (115 atoms): 412 s on 8 vCPUs (Intel Xeon).", "searches for saddles and their ends with a learned potential, and not DFT (115 atoms): 78 s on one shared H100.", "single points on a second search's paths with the learned potential PET-MAD and D3(BJ) (115 atoms): 151 s on 4 vCPUs (Intel Xeon).", "first guesses at the step's saddles with the learned potential PET-MAD and D3(BJ) (115 atoms): 372 s on 16 vCPUs (AMD EPYC).", "relaxations with a learned potential, and not DFT (115 atoms): 52 s on one shared H100.", "checks of the proposed structures with the learned potential PET-MAD and D3(BJ) (115 atoms): 33 s on 8 vCPUs (AMD EPYC).", "single points of a molecule or a capped cluster in HSE06-D3(BJ), ωB97M-V, r²SCAN+rVV10, in a triple-zeta basis, in PySCF, 5 runs (3 to 20 atoms): 12 to 157 s each on 8 vCPUs (AMD EPYC).", "CCSD(T) of a molecule or a capped cluster in a triple-zeta basis, with MP2 in a quadruple-zeta one, in PySCF, 4 runs (17 to 20 atoms): 739 to 1,802 s each on 16 vCPUs (AMD EPYC).", "CCSD(T) of a molecule or a capped cluster in a triple-zeta basis, with MP2 in a quadruple-zeta one, in PySCF (3 atoms): 6 s on 8 vCPUs (AMD EPYC)."]}